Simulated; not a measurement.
{"formula": "CaLa2B10O19", "space_group": "C2", "property": "orbital make-up of the electronic states", "method": {"name": "r²SCAN, with Löwdin's projections of the states", "program": "our DFT code", "known_error": "In our tests on 61 crystals, our DFT code and VASP agreed within 0.05 eV on a centre and 1 point on a share nine times in ten, but another choice of orbitals often changes a share by 10 to 60% of itself, and typically moves a centre by 0.1 eV, or by 0.3 for an early metal's d and 0.7 for a metal's p."}, "notes": ["Our DFT code projects the states on free atoms' orbitals, made orthogonal by Löwdin's method, and our own script averages over energy, so counts and shares are approximate.", "A shell's centre is the mean energy of the middle 80% of its filled states, over all its element's atoms, and its marks are the means around their 10% and 90% points. Its count includes its share of the bonds, so a formally empty shell has one too.", "What a shell has below the lowest energy that is counted, as in the 2s bands of N, O and F, is left out, so its count can be short.", "Energies are from the valence-band top, and states are counted down to −12 eV. A shell may have gaps between its marks, so its centre is a mean and needn't be a level. Weight in a distant band can pull a mark far out, and the centre too.", "The shares of the highest filled and the lowest empty state are means over any states that are degenerate with them. Those within 0.3 eV can differ, since a flatter band nearby can outweigh that state.", "The rest of the states lies in shells that aren't named, such as most elements' outer s, or in no orbital, as between the atoms. Most metals' empty p shells aren't projected on, so their neighbours' counts and shares take in part of that weight.", "The empty d shell of Ca is projected on for the shares, and not for the counts.", "The d shells of Ca and La are wide enough to take in part of the neighbours' states, so their weight in the filled states can be too high.", "The f shell of La is empty in the free atom, so its count is mixed in from other states, and its weight in the filled states depends much on the projection.", "r²SCAN puts the empty f levels of La too low, so their share of the lowest empty states can be too high.", "The remaining notes are on the crystal's structure and ground state.", "The gap in r²SCAN is typically 20 to 30% too narrow, by our tests."], "values": {"filled_shells": {"La 5d": {"electrons_per_atom": 1.1, "centre_eV": -2.7, "lower_mark_eV": -5.8, "upper_mark_eV": -0.7}, "La 4f": {"electrons_per_atom": 0.2, "centre_eV": -1.75, "lower_mark_eV": -4.8, "upper_mark_eV": -0.2}, "B 2p": {"electrons_per_atom": 1.1, "centre_eV": -5.16, "lower_mark_eV": -7.5, "upper_mark_eV": -2.3}, "O 2p": {"electrons_per_atom": 4.9, "centre_eV": -2.95, "lower_mark_eV": -7.2, "upper_mark_eV": -0.5}}, "shares_within_0.3_eV_of_the_valence_band_top_percent": {"O 2p": 95, "La 5d": 1, "La 4f": 1, "B 2p": 1, "the rest": 2}, "shares_within_0.3_eV_of_the_conduction_band_bottom_percent": {"La 4f": 97, "La 5d": 1, "O 2p": 1, "the rest": 1}, "shares_of_the_highest_filled_state_percent": {"O 2p": 96, "La 5d": 1, "La 4f": 1, "the rest": 1}, "shares_of_the_lowest_empty_state_percent": {"La 4f": 96, "La 5d": 2, "O 2p": 1, "the rest": 1}}, "structure": {"cell": {"a": 11.047, "b": 6.572, "c": 9.117, "beta": 91.44}, "sites": [["Ca", "2a", 0, -0.0036, 0], ["La", "4c", 0.1626, 0.184, 0.6417], ["B", "4c", 0.0383, 0.5083, 0.3383], ["B", "4c", 0.0663, 0.877, 0.3735], ["B", "4c", 0.1152, 0.7452, 0.7705], ["B", "4c", 0.1726, 0.1973, 0.2916], ["B", "4c", 0.2324, 0.2059, 0.0284], ["O", "2b", 0, 0.9502, 0.5], ["O", "4c", 0.0164, 0.8937, 0.7539], ["O", "4c", 0.0707, 0.3087, 0.3659], ["O", "4c", 0.0728, 0.5389, 0.723], ["O", "4c", 0.1104, 0.6628, 0.3871], ["O", "4c", 0.1451, 0.1837, 0.1354], ["O", "4c", 0.1488, 0.7397, 0.9273], ["O", "4c", 0.1772, 0.997, 0.363], ["O", "4c", 0.1944, 0.1854, 0.8885], ["O", "4c", 0.2165, 0.8092, 0.6809]], "relaxed_in": "r²SCAN", "starting_structure": "a measured one from the Crystallography Open Database"}, "ground_state": {"method": "r²SCAN", "program": "our DFT code", "energy_above_hull_meV_per_atom": 0, "magnetic_order": "none"}, "run_times": {"this_property": ["Our DFT code, r²SCAN single point with density of states, 2 runs (32 atoms, 75 k-points, 600-point k-mesh for the density of states): 2.2 to 3.0 min each on 16 vCPUs (Intel Xeon).", "Of these, the runs added for the analysis of the shells used 36 vCPU-minutes.", "Of these, the runs added for the analysis of the band edges used 47 vCPU-minutes."]}}